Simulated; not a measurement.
{"formula": "Ca2Ru5B4", "space_group": "Fmmm", "property": "altermagnetism and spin splitting", "method": {"name": "r²SCAN", "program": "our DFT code", "known_error": "Its classing of a given order agreed with a second analysis for all 137 antiferromagnets in our tests, so it is as sure as the calculated order and structure."}, "notes": ["The remaining notes are on the crystal's structure and ground state.", "r²SCAN can give a metal moments that are too large, or that the real one lacks, and can choose the wrong order."], "caution": "The crystal's structure or ground state is in some doubt; see the notes after the results.", "values": {"is_altermagnet": false, "largest_spin_moment_within_a_sphere_μB": 0.72}, "structure": {"cell": {"a": 5.452, "b": 9.917, "c": 11.237}, "sites": [["Ca", "8i", 0, 0, 0.3547], ["Ru", "4a", 0, 0, 0], ["Ru", "8e", 0.25, 0.25, 0], ["Ru", "8f", 0.25, 0.25, 0.25], ["B", "16m", 0, 0.1607, 0.1331]], "relaxed_in": "r²SCAN", "starting_structure": "a calculated one, made by putting other elements into a structure from the Materials Project or the Crystallography Open Database and relaxing it with the learned potential PET-OMat"}, "ground_state": {"method": "r²SCAN", "program": "our DFT code", "energy_above_hull_meV_per_atom": 34, "magnetic_order": "antiferromagnetic"}, "repeats": [{"of": "an analysis of altermagnetism", "report": ["VASP calculated it again in r²SCAN, from its magnetic order and with no atom moved. The largest moment in an atom's sphere is 0.73 μB, where it was 0.72.", "Spin symmetry: it isn't an altermagnet, since a translation takes one spin's atoms to the other's, which makes the two spins' bands the same at every k-point. None of the orders that the ground state searched is one.", "VASP made no search of its own for magnetic orders."], "run_times": {"this_calculation": ["VASP, r²SCAN single point (22 atoms, 16 k-points, spin-polarised, light settings): 8.5 min on 4 vCPUs (Intel Xeon).", "VASP, r²SCAN single point (22 atoms, 168 k-points, spin-polarised): 14 min on 16 vCPUs (Intel Xeon).", "Together these used 4.4 vCPU-hours."]}}], "notes_on_the_results": {"notes": ["In the calculated order, spins are parallel out to 2.73 Å, and opposed in all of the Ru2–Ru2 pairs at 4.96 Å and in none at 5.45 Å. An element's sites are numbered as they come in the structure. The real crystal's pattern can be another.", "It isn't an altermagnet, since a translation takes one spin's atoms to the other's, which makes the two spins' bands the same at every k-point. None of the orders that were searched is one.", "The remaining notes are on the crystal's structure and ground state.", "The ground state leaves out spin–orbit coupling, which is strong on Ru, and can change or remove the moments, and with them the order and any gap."]}}